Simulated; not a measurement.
{"formula": "Zr6RhZn", "space_group": "R-3", "property": "orbital make-up of the electronic states", "method": {"name": "r²SCAN, with Löwdin's projections of the states", "program": "our DFT code", "known_error": "In our tests on 61 crystals, our DFT code and VASP agreed within 0.05 eV on a centre and 1 point on a share nine times in ten, but another choice of orbitals often changes a share by 10 to 60% of itself, and typically moves a centre by 0.1 eV, or by 0.3 for an early metal's d and 0.7 for a metal's p."}, "notes": ["Our DFT code projects the states on free atoms' orbitals, made orthogonal by Löwdin's method, and our own script averages over energy, so counts and shares are approximate.", "A shell's centre is the mean energy of the middle 80% of its filled states, over all its element's atoms, and its marks are the means around their 10% and 90% points. Its count includes its share of the bonds, so a formally empty shell has one too.", "In our tests against measurement (in arXiv:1505.05245 and arXiv:2007.11150), r²SCAN put the d states of Zn and Cd 1.6 to 3.2 eV too high.", "Energies are from the Fermi level, and states are counted down to −12 eV, or −17 for Zr 4d and Zn 3d. A shell may have gaps between its marks, so its centre is a mean and needn't be a level. Weight in a distant band can pull a mark far out, and the centre too.", "Densities of states are of both spins, and are converged to about 5%, except beside narrow peaks and in dips. Those at the Fermi level are averaged over about 0.1 eV, so beside a steep edge they take in its tail.", "The rest of the states lies in shells that aren't named, such as most elements' outer s, or in no orbital, as between the atoms. Most metals' empty p shells aren't projected on, so their neighbours' counts and shares take in part of that weight."], "values": {"filled_shells": {"Zr 4d": {"electrons_per_atom": 3.2, "centre_eV": -1.51, "lower_mark_eV": -3.4, "upper_mark_eV": -0.3}, "Rh 4d": {"electrons_per_atom": 8.2, "centre_eV": -2.89, "lower_mark_eV": -3.5, "upper_mark_eV": -1.5}, "Zn 3d": {"electrons_per_atom": 9.9, "centre_eV": -6.91, "lower_mark_eV": -7.0, "upper_mark_eV": -6.9}}, "states_at_the_fermi_level_per_eV_per_atom": 1.09, "mean_states_per_eV_per_atom_in_ranges_from_the_fermi_level": {"−1.5 to 0 eV": 1.13, "−0.3 to 0 eV": 0.96, "0 to 0.3 eV": 1.08, "0 to 1.5 eV": 0.99}, "shares_at_the_fermi_level_percent": {"Zr 4d": 82, "Rh 4d": 5, "the rest": 12}, "states_at_the_fermi_level_per_eV_per_atom_of_its_element": {"Zr 4d": 1.2, "Rh 4d": 0.43, "Zn 3d": 0.03}}, "structure": {"cell": {"a": 7.994, "c": 8.885}, "sites": [["Zr", "18f", 0.0085, 0.2412, 0.2348], ["Rh", "3a", 0, 0, 0], ["Zn", "3b", 0, 0, 0.5]], "relaxed_in": "r²SCAN", "starting_structure": "a calculated one from the Alexandria database"}, "ground_state": {"method": "r²SCAN", "program": "our DFT code", "energy_above_hull_meV_per_atom": 84, "magnetic_order": "none"}, "notes_on_the_results": {"notes": ["Within 1.5 eV of the Fermi level the density of states, per eV and atom and averaged over about 0.1 eV, is highest (1.53) at +1.15 eV. Within 1.5 eV of the Fermi level it is lowest (0.71) at +0.45 eV."]}, "run_times": {"this_property": ["Our DFT code, r²SCAN single point with density of states (8 atoms, 7×7×7 k-mesh, 12×12×12 k-mesh for the density of states): 19 s on 16 vCPUs (AMD EPYC)."]}}